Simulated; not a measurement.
{"formula": "Ba4PtTi3O12", "space_group": "P3m1", "property": "orbital make-up of the electronic states", "method": {"name": "r²SCAN, with Löwdin's projections of the states", "program": "our DFT code", "known_error": "In our tests on 61 crystals, our DFT code and VASP agreed within 0.05 eV on a centre and 1 point on a share nine times in ten, but another choice of orbitals often changes a share by 10 to 60% of itself, and typically moves a centre by 0.1 eV, or by 0.3 for an early metal's d and 0.7 for a metal's p."}, "notes": ["Our DFT code projects the states on free atoms' orbitals, made orthogonal by Löwdin's method, and our own script averages over energy, so counts and shares are approximate.", "A shell's centre is the mean energy of the middle 80% of its filled states, over all its element's atoms, and its marks are the means around their 10% and 90% points. Its count includes its share of the bonds, so a formally empty shell has one too.", "What a shell has below the lowest energy that is counted, as in the 2s bands of N, O and F, is left out, so its count can be short.", "Energies are from the valence-band top, and states are counted down to −12 eV, or −17 for Ba 5p. A shell may have gaps between its marks, so its centre is a mean and needn't be a level. Weight in a distant band can pull a mark far out, and the centre too.", "The shares of the highest filled and the lowest empty state are means over any states that are degenerate with them. Those within 0.3 eV can differ, since a flatter band nearby can outweigh that state.", "The rest of the states lies in shells that aren't named, such as most elements' outer s, or in no orbital, as between the atoms. Most metals' empty p shells aren't projected on, so their neighbours' counts and shares take in part of that weight.", "The empty d shell of Ba is projected on for the shares, and not for the counts.", "The d shell of Ba is wide enough to take in part of the neighbours' states, so its weight in the filled states can be too high.", "These states are calculated without spin–orbit coupling, which would split Ba 5p and Pt 5d.", "The remaining notes are on the crystal's structure and ground state.", "In our tests on compounds of Rh, Ir, Pd, Pt or Au with oxygen or a halogen, the gap in r²SCAN was typically 30 to 50% narrower than HSE06's, which may itself be too wide.", "With spin–orbit coupling a gap in r²SCAN is usually too narrow, so it needn't be nearer the real one than the gap without."], "caution": "The crystal's structure or ground state is in some doubt; see the notes after the results.", "structure": {"cell": {"a": 5.726, "c": 28.18}, "sites": [["Ba", "1a", 0, 0, 0], ["Ba", "1a", 0, 0, 0.1527], ["Ba", "1a", 0, 0, 0.4952], ["Ba", "1a", 0, 0, 0.6538], ["Ba", "1b", "1/3", "2/3", 0.2489], ["Ba", "1b", "1/3", "2/3", 0.4066], ["Ba", "1b", "1/3", "2/3", 0.7508], ["Ba", "1b", "1/3", "2/3", 0.9059], ["Ba", "1c", "2/3", "1/3", 0.0767], ["Ba", "1c", "2/3", "1/3", 0.3275], ["Ba", "1c", "2/3", "1/3", 0.5731], ["Ba", "1c", "2/3", "1/3", 0.8288], ["Pt", "1a", 0, 0, 0.3718], ["Pt", "1a", 0, 0, 0.8737], ["Pt", "1b", "1/3", "2/3", 0.533], ["Ti", "1a", 0, 0, 0.2754], ["Ti", "1a", 0, 0, 0.777], ["Ti", "1b", "1/3", "2/3", 0.0282], ["Ti", "1b", "1/3", "2/3", 0.1235], ["Ti", "1b", "1/3", "2/3", 0.6265], ["Ti", "1c", "2/3", "1/3", 0.1997], ["Ti", "1c", "2/3", "1/3", 0.4506], ["Ti", "1c", "2/3", "1/3", 0.7011], ["Ti", "1c", "2/3", "1/3", 0.9517], ["O", "3d", 0.1517, 0.8483, 0.3255], ["O", "3d", 0.1516, 0.8484, 0.8271], ["O", "3d", 0.1808, 0.8192, 0.5806], ["O", "3d", 0.1844, 0.8156, 0.0781], ["O", "3d", 0.5007, 0.4993, 0.9941], ["O", "3d", 0.5011, 0.4989, 0.6641], ["O", "3d", 0.5021, 0.4979, 0.1621], ["O", "3d", 0.5028, 0.4972, 0.4928], ["O", "3d", 0.8291, 0.1709, 0.4129], ["O", "3d", 0.8296, 0.1704, 0.9145], ["O", "3d", 0.8331, 0.1669, 0.2417], ["O", "3d", 0.833, 0.167, 0.7433]], "relaxed_in": "r²SCAN", "starting_structure": "a calculated one from the Materials Project"}, "values": {"filled_shells": {"Ba 5p": {"electrons_per_atom": 5.9, "centre_eV": -11.26, "lower_mark_eV": -11.8, "upper_mark_eV": -9.7}, "Pt 5d": {"electrons_per_atom": 7.6, "centre_eV": -4.13, "lower_mark_eV": -6.3, "upper_mark_eV": -0.4}, "Ti 3d": {"electrons_per_atom": 2.0, "centre_eV": -3.93, "lower_mark_eV": -5.5, "upper_mark_eV": -2.2}, "O 2p": {"electrons_per_atom": 5.1, "centre_eV": -3.02, "lower_mark_eV": -5.4, "upper_mark_eV": -1.2}}, "shares_within_0.3_eV_of_the_valence_band_top_percent": {"O 2p": 60, "Pt 5d": 34, "Ba 5d": 2, "Ti 3d": 1, "the rest": 2}, "shares_within_0.3_eV_of_the_conduction_band_bottom_percent": {"Ti 3d": 86, "O 2p": 8, "Pt 5d": 3, "Ba 5d": 2, "the rest": 2}, "shares_of_the_highest_filled_state_percent": {"O 2p": 62, "Pt 5d": 34, "Ba 5d": 2, "Ti 3d": 1, "the rest": 2}, "shares_of_the_lowest_empty_state_percent": {"Ti 3d": 83, "O 2p": 8, "Ba 5d": 5, "Pt 5d": 3, "the rest": 1}}, "ground_state": {"method": "r²SCAN", "program": "our DFT code", "energy_above_hull_meV_per_atom": 3, "magnetic_order": "none"}, "notes_on_the_results": {"notes": ["The highest energy at which Ba 5p holds most of the states is −10.69 eV, and the next band begins 4.20 eV above that.", "The remaining notes are on the crystal's structure and ground state.", "The ground state's band edges weren't searched for again with spin–orbit coupling, so its gap with that may be too wide."]}, "run_times": {"this_property": ["Our DFT code, r²SCAN single point with density of states, 2 runs (60 atoms, 75 k-points, 363-point k-mesh for the density of states): 10 to 13 min each on 16 vCPUs (Intel Xeon).", "Of these, the runs added for the analysis of the shells (methods run: r²SCAN) used 2.7 vCPU-hours.", "Of these, the runs added for the analysis of the band edges (methods run: r²SCAN) used 3.4 vCPU-hours.", "A calculation may also rest on runs that weren't added for it."]}}